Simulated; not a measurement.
{"formula": "Pb3O4", "space_group": "P4_2/mbc", "property": "the gap and the moments in a hybrid functional", "method": {"name": "a hybrid functional, starting from the crystal as relaxed in r²SCAN", "program": "dft", "settings": {"hybrid": "r2SCAN0"}, "run_in": "r²SCAN0", "as_run": ["The DFT code calculated the crystal as relaxed in r²SCAN, with no atom moved, in r²SCAN0, which has 25% exact exchange at every range, with the rest of exchange and correlation from r²SCAN."], "in_general": "Bands and any moments are made self-consistent in the hybrid from the ground state's magnetic order, with atoms held and without spin–orbit coupling. The less a crystal screens, the more exact exchange it needs. In our tests against 125 nonmagnetic solids' measured gaps, HSE06 was mostly nearer where PBE0 gave under 5 eV, which averaged 0.5 too wide. PBE0 was nearer above. Beyond 6.5 eV both fell short. The DFT code gives the levels and the moments, and our own scripts find the band edges among them.", "caveats": ["Spin–orbit coupling, which is left out, may narrow this gap. In our tests on 186 insulators with lead, pooled over methods from PBE and r²SCAN to hybrids and G₀W₀, it took 0.3 eV off the gap in the median, and up to 1.4."]}, "notes": ["The DFT code calculated the crystal as relaxed in r²SCAN, with no atom moved, in r²SCAN0, which has 25% exact exchange at every range, with the rest of exchange and correlation from r²SCAN."], "structure": {"cell": {"a": 8.902, "c": 6.631}, "sites": [["Pb", "4d", 0, 0.5, 0.25], ["Pb", "8h", 0.1453, 0.1641, 0], ["O", "8g", 0.3289, 0.8289, 0.25], ["O", "8h", 0.0945, 0.6342, 0]], "relaxed_in": "r²SCAN", "starting_structure": "a measured one from the Crystallography Open Database"}, "values": {"band_gap_by_r²SCAN0_in_eV": 3.01}, "notes_on_the_results": {"notes": ["Band gap (r²SCAN0): 3.01 eV, indirect, from M to Γ. The least direct gap is 3.08 eV, at Γ. Spin–orbit coupling, which is left out, may narrow this gap. In our tests on 186 insulators with lead, pooled over methods from PBE and r²SCAN to hybrids and G₀W₀, it took 0.3 eV off the gap in the median, and up to 1.4. r²SCAN's own gap is 1.52 eV, and its least direct gap is 1.60 eV."]}, "run_times": {"this_calculation": ["r²SCAN0 single point (28 atoms, 16 k-points): 20 s on 16 vCPUs (AMD EPYC)."]}}